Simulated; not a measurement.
{"formula": "C7H13N3O3", "space_group": "P2_1", "property": "refractive index and optical absorption", "method": {"name": "r²SCAN+rVV10 by independent particles, moved to HSE06's gap, without excitons, local fields, phonons or spin–orbit coupling", "program": "dft", "known_error": "In our tests on three crystals of molecules or rare-gas atoms the refractive index was 6 to 9% too high, partly because their relaxed cells are denser than the measured ones."}, "notes": ["Local fields, which are strong in a molecule or a molecular ion, would lower the index most along its bonds, and can halve the birefringence, though they hardly changed a carbonate's.", "The onsets rest on HSE06's gap, which is too narrow in such crystals, and leave out excitons, which lower a real edge and so take back much of that error, or reverse it. In our two tests, that gap lay 0.3 and 0.4 eV above the measured edge of absorption.", "Coordinates of k are in the reciprocal axes of the conventional cell.", "The remaining notes are on the crystal's structure and ground state.", "In a crystal of molecules, the gap in r²SCAN+rVV10 was typically 35 to 45% narrower than by G₀W₀ in our tests."], "values": {"refractive_index_at_long_wavelengths": 1.66, "electronic_permittivity": 2.76, "refractive_index_at_589_nm": 1.69, "refractive_index_at_589_nm_by_polarisation": {"along b": 1.5, "at 28° from a": 1.73, "at 20° from c": 1.83}, "birefringence_at_long_wavelengths": 0.287, "birefringence_at_589_nm": 0.324, "abbe_number": 31, "onset_of_direct_absorption_at_1_per_μm_eV": 5.21, "onset_above_band_gap_eV": 0.0, "onset_of_direct_absorption_at_10_per_μm_eV": 5.21, "direct_absorption_at_589_nm_per_μm": 0, "efficiency_of_an_ideal_solar_cell_0.5_μm_thick_by_direct_absorption_percent": 0.0}, "structure": {"cell": {"a": 7.976, "b": 6.527, "c": 8.411, "beta": 97.59}, "sites": [["C", "2a", 0.0519, 0, 0.2853], ["C", "2a", 0.0646, 0.5355, 0.4623], ["C", "2a", 0.137, 0.4557, 0.9672], ["C", "2a", 0.1748, 0.9467, 0.0428], ["C", "2a", 0.2548, 0.491, 0.7142], ["C", "2a", 0.2751, 0.4655, 0.88], ["C", "2a", 0.4424, 0.9949, 0.704], ["H", "2a", 0.0623, 0.0927, 0.5742], ["H", "2a", 0.0794, 0.3893, 0.403], ["H", "2a", 0.1323, 0.911, 0.9179], ["H", "2a", 0.1576, 0.643, 0.4278], ["H", "2a", 0.2466, 0.0892, 0.0516], ["H", "2a", 0.2538, 0.8238, 0.0992], ["H", "2a", 0.3187, 0.3633, 0.2463], ["H", "2a", 0.3375, -0.0103, 0.6071], ["H", "2a", 0.3897, 0.3868, 0.4432], ["H", "2a", 0.3991, 0.9516, 0.8167], ["H", "2a", 0.4018, 0.4535, 0.9431], ["H", "2a", 0.5056, 0.6495, 0.2865], ["H", "2a", 0.5296, 0.7015, 0.6632], ["O", "2a", 0.1461, 0.4362, 0.1162], ["O", "2a", 0.1963, 0.0161, 0.3568], ["O", "2a", 0.374, 0.4983, 0.6292], ["N", "2a", 0.0244, 0.9677, 0.1225], ["N", "2a", 0.0892, 0.5117, 0.6362], ["N", "2a", 0.4252, 0.35, 0.3322]], "relaxed_in": "r²SCAN+rVV10", "starting_structure": "a measured one from the Crystallography Open Database"}, "ground_state": {"method": "r²SCAN+rVV10", "program": "dft", "energy_above_hull_meV_per_atom": 120, "magnetic_order": "none"}, "notes_on_the_results": {"notes": ["Every transition is moved up by 0.83 eV, which makes the least direct gap 5.21 eV, as in HSE06. That is also its band gap.", "The transition across r²SCAN+rVV10's least direct gap, at a point near k = (0.13, 0, 0.2), is allowed: its Kane energy 2|p|²/m is 2.01 eV, as a mean over polarisations.", "Some polarisation reaches 1 per μm at 5.21 eV, and at 5.33 eV all of them do, a spread of 0.12 eV. The first polarisation lies at 24° from c and the last at 28° from a, 86° apart.", "Up to 12 eV, the mean ε₂, smoothed by 0.1 eV, has peaks of 4.2 at 5.3 eV and 2.8 at 6.9 eV.", "The remaining notes are on the crystal's structure and ground state.", "Its volume ends 7% smaller and its cell's b ends 6% shorter than in the measured structure from which it began. The calculation leaves out thermal and zero-point expansion."]}, "run_times": {"this_property": ["HSE06 single point with band energies (52 atoms, 18 k-points, bands at 7 k-points): 28 s on 16 vCPUs (AMD EPYC).", "r²SCAN+rVV10 single point with independent-particle optics (52 atoms, 48 k-points, 24-point k-mesh for the optics, 188 bands, k·p interpolation between the k-points): 38 s on 16 vCPUs (AMD EPYC).", "r²SCAN+rVV10 single point with independent-particle optics (52 atoms, 48 k-points, 1 k-point for the optics, 75 empty bands): 30 s on 16 vCPUs (Intel Xeon).", "Together these used 26 vCPU-minutes."]}}